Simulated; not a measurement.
{"formula": "NaLi3SiO4", "space_group": "I4_1/a", "property": "point defect", "of": {"defect": "Na vacancy"}, "method": {"name": "DD-RSH-CAM supercell at one k-point, with the atoms held where r²SCAN left them after a search in PBEsol, and corrected for its size", "program": "VASP 6.6.1, with our DFT code for the band gap and the permittivities, and pydefect 0.10.1 for the correction"}, "notes": ["Charges from +1 to −1 were calculated, in a supercell of 72 atoms whose images lie 9.9 Å apart. There, at one mean-value k-point, away from Γ, VASP relaxed seven defect structures with PBEsol, and then, with r²SCAN, the best at each charge that the defect held. A relaxation stops, often at its first step in the second functional, once it is predicted to gain under 4 meV more in the first or 8 meV in the second, and that gain is counted. One that runs out of steps may have up to 50 meV left. The size correction (after Kumagai and Oba) uses a static permittivity of 7.4 to 8.1 by axis.", "Only the nearest neighbours are listed, so longer bonds may be left out.", "In our tests on nine oxides of Zn, Cd or main-group metals, DD-RSH-CAM's gap was always wider than the measured one, by 0.7 eV on average. So this gap may be too wide, and levels may lie nearer one edge or both than is given.", "The remaining notes are on the crystal's structure and ground state.", "The gap in r²SCAN is typically 20 to 30% too narrow, by our tests."], "caution": "Some of these results are doubtful; see the notes after them.", "structure": {"origin_choice": 2, "cell": {"a": 10.731, "c": 12.571}, "sites": [["Na", "16f", 0.2214, 0.0136, 0.4046], ["Li", "16f", 0.0003, 0.385, 0.3212], ["Li", "16f", 0.0201, 0.092, 0.056], ["Li", "16f", 0.03, 0.0895, 0.5632], ["Si", "16f", 0.0383, 0.0691, 0.8054], ["O", "16f", 0.0397, 0.3982, 0.9138], ["O", "16f", 0.0519, 0.4234, 0.7009], ["O", "16f", 0.0829, 0.4235, 0.1834], ["O", "16f", 0.0951, 0.4138, 0.453]], "relaxed_in": "r²SCAN", "starting_structure": "a measured one from the Crystallography Open Database"}, "values": {"host_band_gap_eV": 9.23, "stable_charges": [0, -1], "further_charges_may_be_stable": true, "transition_levels": [{"charges": "0/-1", "above_valence_band_eV": 2.47, "below_conduction_band_eV": 6.76}]}, "ground_state": {"method": "r²SCAN", "program": "our DFT code", "energy_above_hull_meV_per_atom": 0, "magnetic_order": "none"}, "notes_on_the_results": {"notes": ["VASP then ran DD-RSH-CAM on two of the defect's structures and on the perfect cell, with the atoms held. Those are the states that were stable in r²SCAN or might become so, and the hybrid hasn't tested any other charge. The valence-band top is the perfect cell's highest level, moved by r²SCAN's step from its k-point to the true top, and the gap of 9.2 eV is DD-RSH-CAM's by our DFT code. DD-RSH-CAM's share of exact exchange falls from 100% at short range to 40% at long range, which is the inverse of the crystal's electronic permittivity, and is half way between at 0.4 Å.", "As the Fermi level rises through the gap, the defect's charge goes from 0 to −1. (0/−1) lies 2.47 eV above the valence-band top and 6.76 eV below the conduction-band bottom. No positive state was found to be stable in the gap (but no starting structure put a second hole into the first one's distortion).", "Counting from the valence-band top, the study from r²SCAN's energies, in HSE06's gap of 6.5 eV, has (0/−1) at 1.73 eV. That puts (0/−1) 4.74 eV below HSE06's conduction-band bottom. That study's energy at a charge of 0 isn't plain r²SCAN's, whose self-interaction tends to spread a carrier. The trapped hole's energy is taken from its orbital, as calculated in the same structure without that carrier.", "At a charge of −1, one Na atom nearby moves 1.3 Å, to lie between two empty sites, and then has 5 O at 2.32 to 2.73 Å and 3 Li at 2.72 to 2.80 Å. At a charge of 0, with one unpaired electron and 94% of the atoms' spin on two O, its 6 nearest O (at first 2.41 to 2.74 Å away) move about 0.1 Å outwards, and its 3 nearest Li (at first 2.82 to 2.93 Å away) move about 0.15 Å inwards.", "At a charge of 0, DD-RSH-CAM leaves a force of 1.5 eV/Å, net of any in the perfect cell, on an atom, so that state might gain up to some tenths of an eV by relaxing. With self-interaction taken out, the study in r²SCAN traps a hole 1.73 eV from the valence-band top, at a charge of 0. Methods can differ by half an eV or more on such a carrier, even on one structure."], "on_the_method": {"known_error": "This sort of defect wasn't checked systematically, but donors' levels deeper than 0.1 eV were 0.4 eV from measured ones on average, and anion vacancies' 0.2 eV."}}, "run_times": {"this_property": ["Our DFT code, r²SCAN DFPT permittivity and Born charges with their ground state (72 atoms, 16 k-points, further k-points of its own for the field's response): 20 s on 16 vCPUs (AMD EPYC).", "Our DFT code, RPA@r²SCAN dielectric matrix at one q-point with its ground state (72 atoms, 1 k-point, 3,019 empty bands, 100 eV screening cutoff): 2.6 min on 16 vCPUs (AMD EPYC).", "Our DFT code, DD-RSH-CAM single point (72 atoms, 2×2×2 k-mesh): 3.6 min on 16 vCPUs (Intel Xeon).", "Our DFT code, DD-RSH-CAM's screened stand-in single point with band energies (72 atoms, 2×2×2 k-mesh, bands at 2 k-points): 5.0 min on 16 vCPUs (Intel Xeon).", "Our DFT code, r²SCAN single point (72 atoms, 16 k-points): 7 s on 16 vCPUs (AMD EPYC).", "Our DFT code, HSE06 single point with band energies (72 atoms, 2×2×2 k-mesh, bands at 2 k-points): 4.9 min on 16 vCPUs (AMD EPYC).", "Our DFT code, r²SCAN single point with band energies (72 atoms, 3×3×3 k-mesh, bands at 4 k-points): 11 s on 16 vCPUs (AMD EPYC).", "Our DFT code, r²SCAN DFPT Γ-point phonons, permittivity and Born charges with their ground state (72 atoms, 16 k-points, further k-points of its own for the field's response): 4.5 min on 16 vCPUs (AMD EPYC).", "pydefect, finite-size charge corrections, 17 runs: 2 to 4 s each on 4 vCPUs (AMD EPYC), summing to 51 s.", "Its runs, timed or not, include those on the perfect crystal, and the semilocal search for the defect's structures."]}}